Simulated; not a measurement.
{"formula": "AgGa2AsSe2", "space_group": "I-4m2", "property": "point defect", "of": {"defect": "Se on As's site"}, "method": {"name": "r²SCAN+rVV10 supercell at one k-point, searched from several starting structures in PBEsol, corrected for its size, and set against HSE06's band edges", "program": "VASP 6.6.1, with our DFT code for the band edges and the permittivity, and pydefect 0.10.1 for the correction", "known_error": "This sort of defect wasn't checked systematically, but donors' levels deeper than 0.1 eV were 0.4 eV from measured ones on average, and anion vacancies' 0.6 eV; formation energies were 0.5 eV off for Schottky and Frenkel pairs, nearly all in halides, and a like calculation of neutral oxygen vacancies was 0.8 eV off."}, "notes": ["Charges from +1 to −1 were calculated, in a supercell of 54 atoms whose images lie 11.9 Å apart. There, at one mean-value k-point, away from Γ, VASP relaxed nine defect structures with PBEsol, and then, with r²SCAN+rVV10, the best at each charge that the defect held. A relaxation stops, often at its first step in the second functional, once it is predicted to gain under 4 meV more in the first or 8 meV in the second, and that gain is counted. One that runs out of steps may have up to 50 meV left. The size correction (after Kumagai and Oba) uses a static permittivity of 9.8 to 11.4 by axis, from our DFT code's perturbation theory with r²SCAN. That functional gives this crystal a direct gap of only 0.40 eV, so the permittivity is a rough one, from a coarse k-mesh that avoids the points of high symmetry.", "Only the nearest neighbours are listed, so longer bonds may be left out.", "The remaining notes are on the crystal's structure and ground state.", "r²SCAN+rVV10 puts Cu's and Ag's filled d levels too high, so such a compound's gap is typically 0.6 to 1.1 eV too narrow, and can close."], "caution": "Some of these results are doubtful; see the notes after them.", "values": {"host_band_gap_eV": 0.92, "stable_charges": [1, 0], "transition_levels": [{"charges": "+1/0", "above_valence_band_eV": 0.9, "below_conduction_band_eV": 0.01, "kind": "shallow donor"}], "formation_energy_with_fermi_level_at_valence_band_top_eV": {"+1": -0.1, "0": 0.8}, "formation_energy_with_fermi_level_in_mid_gap_eV": 0.35, "growth_for_these_energies": {"favours_the_defect": "most", "chemical_potentials_from_elements_at_0_K_eV": {"Se": -0.65, "As": -0.12}, "in_equilibrium_with": ["the phases into which the crystal would decompose, in its place", "elemental Ag", "solid GaAs from the Materials Project", "solid AgGaSe₂ from the Materials Project", "solid Ga₂Se₃ from the Materials Project"]}, "opposite_growth": {"chemical_potentials_from_elements_at_0_K_eV": {"Se": -0.59, "As": 0.0}, "in_equilibrium_with": ["the phases into which the crystal would decompose, in its place", "elemental Ag", "elemental As", "solid GaAs from the Materials Project", "solid AgGaSe₂ from the Materials Project"], "adds_to_formation_energy_eV": 0.06}}, "structure": {"cell": {"a": 3.963, "c": 18.236}, "sites": [["Ag", "2a", 0, 0, 0], ["Ga", "4e", 0, 0, 0.3273], ["As", "2c", 0, 0.5, 0.25], ["Se", "4f", 0, 0.5, 0.5946]], "relaxed_in": "r²SCAN+rVV10", "starting_structure": "a calculated one, made by putting other elements into a structure from the Materials Project or the Crystallography Open Database and relaxing it with the learned potential PET-OMat"}, "ground_state": {"method": "r²SCAN+rVV10", "program": "our DFT code", "energy_above_hull_meV_per_atom": 24, "magnetic_order": "none"}, "notes_on_the_results": {"notes": ["Aligned by the mean electrostatic potential, HSE06's valence-band top lies 0.29 eV below r²SCAN+rVV10's, and its conduction-band bottom 0.28 eV above r²SCAN+rVV10's, whose gap is 0.34 eV with the supercell's settings. Unless it is said below, a deep level stays put while those edges move, so its depth changes by that edge's shift.", "The level (+1/0) is shallow: no deeper state of its electron was found by a search that began in PBEsol, and a hydrogen-like model with a calculated band mass of 0.095 free-electron masses binds it by roughly 0.011 eV.", "At a charge of +1, it has 4 Ga at 2.54 Å, where As had 4 Ga at 2.43 Å.", "These energies put the crystal 24 meV per atom above its competing phases of other formulas, which is within the functional's error, so it is taken as level with them, which narrows the chemical potentials' range or fixes them.", "At a charge of −1 the extra electrons spread widely from each of the search's usual starting structures that settled in PBEsol, whose conduction band lies too low. So three distorted starting structures were relaxed again at a k-point where that band lies 0.75 eV higher. The lowest structure that kept those electrons localised was relaxed in r²SCAN+rVV10 at the usual k-point, and kept them there too.", "With the Fermi level at the valence-band top, the formation energy is 2.74 eV at a charge of −1. By these runs that charge is never stable, and in a larger cell the defect may not keep it.", "With the Fermi level less than 0.10 eV above the valence-band top its energy is below zero, so it would form until it had pushed the Fermi level back."]}, "run_times": {"this_property": ["Our DFT code, r²SCAN single point, 2 runs (6 atoms): 11 s (256 k-points) and 16 s (64 k-points) on 4 vCPUs.", "Our DFT code, r²SCAN single point with band energies, 4 runs (6 atoms): from 9 s (243 k-points, bands at 3 k-points) to 15 s (243 k-points, bands at 87 k-points) on 4 vCPUs, summing to 43 s.", "Our DFT code, HSE06 single point, 2 runs (6 atoms, 147 k-points): 32 to 40 s each on 16 vCPUs (AMD EPYC).", "Our DFT code, r²SCAN DFPT permittivity and Born charges with their ground state (6 atoms, 64 k-points): 4.3 min on 4 vCPUs (AMD EPYC).", "Our DFT code, r²SCAN DFPT Γ-point phonons with their ground state (6 atoms, 64 k-points): 12 min on 4 vCPUs (AMD EPYC).", "pydefect, finite-size charge corrections, 12 runs: 2 to 3 s each on 4 vCPUs (AMD EPYC), summing to 31 s.", "Its runs, timed or not, include those on the perfect crystal, and any on an element, but not those behind its hull of competing phases."]}}